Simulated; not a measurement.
{"material": "amorphous SiO₂/largely crystalline HfO₂ with an oxide layer of 75% Tb and 25% Mg", "family": "dipole layers between amorphous silica and largely crystalline hafnia", "design": {"dopant": "Tb", "codopant": "Mg", "share": 25}, "added_cations_1e14_per_cm2": {"Mg": 1.81, "Tb": 5.44}, "method": "Learned potentials made this structure. NEP89 quenched the two films, and PET-MAD relaxed them, and then, with every mass set to 25 u, melted the middle of the stack at 5000 K, held it at 3200 K for 4.5 ps, cooled it to 1400 K in 9 ps and then to 100 K, and relaxed it. r²SCAN in our DFT code at 500 eV (PAW, Γ point, dipole correction) then relaxed it for up to 12 steps, towards 0.12 eV/Å. Atoms tagged 0 stayed where the potentials put them, and those tagged 2 moved as one body. The undoped stacks' and crystalline oxides' values were calculated beforehand in our DFT code, with the same PAW files. A threshold shift is the vacuum step of a blank, which is the same stack with a layer of HfO₂, less this stack's. The learned potential is poor for open 4f shells, so it melted Y in place of Tb, and only the DFT relaxation tells the two apart. There Tb is trivalent, with its 4f electrons held in the core, so their levels are left out of the gap.", "check_against_measurements": "This method missed its check: for six elements, differences between mean shifts were 0.32 V off, where 0.25 was allowed and predicting no change gives 0.44. That supports a large change's direction, and not its size. The other quantities are unchecked. No measured shift was compared for Tb.", "limits": "There is no silicon channel, gate metal or fixed charge, and the layer was put at the interface by hand. The potentials have no explicit long-range electrostatics. PET-MAD's energies favour large dipoles more than r²SCAN's do, so it probably exaggerates differences between layers. The slab's free faces can set its gap. The melt's height is fixed by an assumed volume for each oxide, which the added thickness mostly repeats.", "note": "This is one small glass. Its step scatters from glass to glass by 0.6 to 1.2 V, depending on the layer, so only the mean of many is a prediction. A state's shares are as our DFT code divides it among the atoms, and another division would give other shares.", "caution": "Some of these results are doubtful; see the notes after them.", "zero_of_the_shifts": "The blank only adds HfO₂ to HfO₂, which should shift nothing, yet its vacuum step lies 0.26 ± 0.05 V from that of the stack with no layer, for an unknown cause. So the zero of these shifts is unsure by about that much, and those from the blank were mostly more negative than the measured ones.", "threshold_shift_of_all_cells_V": {"mean": -0.389, "standard_error": 0.071, "cells": 128, "mean_from_the_stack_with_no_layer": -0.124}, "r2SCAN": {"vacuum_step_hafnia_less_silica_eV": -1.496, "slab_gap_eV": 3.666, "highest_filled_state_shares": {"O": 0.94, "Si": 0.0, "Hf": 0.02, "Tb": 0.03, "Mg": 0.0}, "lowest_empty_state_shares": {"O": 0.4, "Si": 0.0, "Hf": 0.59, "Tb": 0.0, "Mg": 0.0}, "threshold_shift_V": -0.131, "largest_force_left_eV_per_angstrom": 0.098, "dopants": {"Mg": {"effective_coordination_number": 4.76, "oxygen_bond_angstrom": 2.084, "share_of_its_oxygens_on_Si": 0.7, "share_of_its_oxygens_on_Hf": 0.4}, "Tb": {"effective_coordination_number": 5.34, "oxygen_bond_angstrom": 2.292, "share_of_its_oxygens_on_Si": 0.44, "share_of_its_oxygens_on_Hf": 0.64}}, "Si_O_Si_bridges": 41, "oxygens_on_one_Si": 14, "O_O_bonds": 0}, "structure_from_the_learned_potentials": {"cell_angstrom": [10.5, 10.5, 29.0], "elements": "O O O Si O Si Si Si O O O O O O Si O Si Si O O O O O O Si O Si O O Si Si Si O Si O O O Si Si O O O O O O O O Si O O O Si O Si O O O O O O Si O Si O Si O Si O Si O Si O O O O O O O Hf O O O O O O Hf Hf Hf O Hf O Hf O O Hf O O O O O O O O O O Hf O O Hf O O O O Hf O Hf Hf O O O O Hf O Hf O O Hf O O O Hf Hf O O Hf Hf Hf Hf O Hf Hf O O Hf O Tb Mg O Tb Mg Tb O O O O O Tb O Tb O Tb O O", "tags": "1010001111111110011110001100010101011111001110111010111000000010011100001121121121221222111112221212112112221122111122222121122111112122222122211111111111111111111", "positions_angstrom": [[5.381, 7.463, 11.715], [4.009, 0.845, 5.906], [0.796, 0.05, 11.936], [4.506, 9.771, 6.021], [3.148, 3.468, 6.374], [2.521, 4.906, 6.97], [3.736, 4.994, 9.87], [9.165, 2.969, 9.396], [5.522, 10.065, 12.562], [8.269, 2.464, 15.809], [1.481, 9.22, 14.687], [9.462, 6.772, 12.558], [2.995, 6.149, 10.727], [5.843, 8.159, 14.366], [6.104, 0.359, 11.199], [4.399, 2.02, 8.266], [7.486, 9.611, 6.213], [3.908, 2.0, 9.864], [2.842, 3.498, 15.524], [2.784, 0.953, 10.42], [7.62, 8.585, 12.378], [7.993, 0.663, 6.071], [10.472, 0.589, 6.456], [8.596, 8.468, 5.798], [6.061, 8.474, 12.812], [7.564, 6.528, 10.677], [9.773, 7.464, 6.354], [3.448, 8.718, 5.31], [9.188, 4.302, 8.484], [2.352, 10.428, 11.624], [3.411, 1.947, 6.969], [5.712, 4.042, 13.662], [0.634, 7.739, 5.465], [1.9, 0.246, 14.467], [2.069, 1.305, 7.627], [2.99, 8.967, 11.275], [1.775, 7.147, 12.655], [8.542, 7.542, 11.501], [2.232, 7.519, 11.147], [7.84, 3.189, 10.293], [2.666, 6.396, 6.262], [0.243, 10.16, 8.852], [9.235, 8.498, 10.37], [3.374, 3.473, 10.309], [0.664, 1.293, 14.652], [9.349, 5.873, 6.282], [6.051, 9.805, 9.98], [2.984, 2.175, 16.396], [1.138, 7.788, 10.002], [8.902, 1.745, 8.35], [5.182, 1.593, 10.755], [9.834, 4.478, 6.995], [5.304, 5.233, 10.171], [7.602, 2.743, 11.809], [10.442, 2.729, 10.308], [1.863, 9.152, 7.15], [10.144, 7.732, 7.931], [6.03, 9.548, 5.44], [9.42, 3.087, 6.19], [0.948, 4.583, 7.144], [9.185, 1.55, 6.75], [3.348, 5.159, 8.327], [5.987, 6.672, 10.391], [7.209, 9.273, 7.776], [2.166, 7.961, 6.036], [7.44, 1.089, 11.752], [10.426, 8.59, 9.284], [8.842, 3.075, 12.808], [1.078, 0.036, 7.512], [4.611, 9.432, 7.619], [5.838, 8.989, 8.574], [5.655, 7.423, 8.962], [2.995, 6.251, 15.582], [0.974, 4.164, 13.198], [1.623, 4.284, 23.637], [10.441, 3.905, 15.959], [8.407, 0.736, 19.991], [4.062, 0.775, 23.687], [9.584, 9.881, 19.056], [5.195, 4.368, 20.009], [1.658, 2.538, 21.681], [0.521, 0.653, 20.054], [1.622, 0.784, 23.634], [6.875, 7.779, 23.638], [9.826, 2.533, 18.458], [5.5, 4.279, 22.164], [0.251, 4.281, 22.162], [8.168, 6.028, 23.262], [2.61, 4.123, 19.125], [8.23, 2.599, 19.69], [0.15, 4.262, 20.117], [3.472, 5.943, 19.823], [4.353, 4.969, 13.587], [4.065, 4.277, 23.688], [5.499, 0.777, 22.165], [9.312, 0.78, 23.69], [2.967, 1.355, 19.611], [1.66, 9.529, 21.68], [6.687, 2.449, 18.487], [9.315, 4.279, 23.688], [6.249, 3.494, 12.25], [6.236, 0.444, 15.847], [9.631, 2.532, 21.872], [5.539, 0.836, 20.13], [7.662, 9.165, 18.463], [8.166, 9.527, 23.263], [9.636, 9.532, 21.874], [4.383, 2.527, 21.874], [6.001, 9.413, 19.5], [4.252, 9.562, 18.632], [6.91, 6.03, 21.679], [9.634, 6.03, 21.869], [5.574, 7.523, 20.042], [6.415, 2.429, 16.378], [8.077, 5.084, 19.128], [1.268, 2.518, 19.442], [8.165, 2.529, 23.265], [4.384, 9.526, 21.872], [6.911, 9.524, 21.681], [6.874, 4.281, 23.635], [1.624, 7.778, 23.631], [10.063, 1.969, 16.417], [1.661, 6.026, 21.676], [9.798, 5.996, 19.474], [9.939, 7.922, 19.99], [4.385, 6.027, 21.872], [0.249, 0.783, 22.164], [1.076, 9.352, 18.224], [6.6, 7.176, 17.021], [4.233, 6.101, 18.068], [2.292, 5.514, 13.798], [4.636, 2.457, 19.324], [9.316, 7.778, 23.684], [2.63, 7.684, 19.903], [0.252, 7.778, 22.16], [5.503, 7.777, 22.165], [2.916, 6.026, 23.26], [2.914, 2.529, 23.263], [4.064, 7.776, 23.688], [6.264, 5.778, 18.384], [2.916, 9.526, 23.262], [6.908, 2.528, 21.682], [6.872, 0.778, 23.635], [2.488, 9.648, 19.552], [2.939, 0.46, 13.136], [1.717, 4.86, 16.844], [4.909, 0.658, 14.35], [6.038, 4.498, 16.898], [7.556, 9.112, 16.196], [0.121, 7.901, 13.695], [0.338, 2.259, 12.307], [9.358, 8.285, 15.353], [6.847, 5.0, 14.338], [0.612, 6.255, 14.863], [3.097, 0.757, 15.545], [4.336, 2.222, 17.322], [5.222, 6.24, 15.52], [0.36, 6.29, 17.861], [9.42, 4.856, 14.231], [1.63, 2.16, 17.36], [0.675, 8.067, 16.445], [5.434, 2.66, 14.542], [9.464, 0.06, 17.15]]}, "structure_after_r2SCAN": {"cell_angstrom": [10.5, 10.5, 29.0], "elements": "O O O Si O Si Si Si O O O O O O Si O Si Si O O O O O O Si O Si O O Si Si Si O Si O O O Si Si O O O O O O O O Si O O O Si O Si O O O O O O Si O Si O Si O Si O Si O Si O O O O O O O Hf O O O O O O Hf Hf Hf O Hf O Hf O O Hf O O O O O O O O O O Hf O O Hf O O O O Hf O Hf Hf O O O O Hf O Hf O O Hf O O O Hf Hf O O Hf Hf Hf Hf O Hf Hf O O Hf O Tb Mg O Tb Mg Tb O O O O O Tb O Tb O Tb O O", "tags": "1010001111111110011110001100010101011111001110111010111000000010011100001121121121221222111112221212112112221122111122222121122111112122222122211111111111111111111", "positions_angstrom": [[5.379, 7.42, 11.687], [4.009, 0.845, 5.906], [0.79, -0.052, 11.869], [4.506, 9.771, 6.021], [3.148, 3.468, 6.374], [2.521, 4.906, 6.97], [3.741, 4.97, 9.86], [9.18, 2.965, 9.375], [5.513, 10.021, 12.53], [8.209, 2.404, 15.634], [1.5, 9.185, 14.565], [9.459, 6.725, 12.466], [2.998, 6.117, 10.721], [5.857, 8.131, 14.319], [6.08, 0.338, 11.184], [4.399, 2.02, 8.266], [7.486, 9.611, 6.213], [3.887, 1.984, 9.847], [2.754, 3.475, 15.292], [2.731, 0.941, 10.339], [7.616, 8.548, 12.324], [7.993, 0.663, 6.071], [10.472, 0.589, 6.456], [8.596, 8.468, 5.798], [6.063, 8.44, 12.765], [7.565, 6.5, 10.614], [9.773, 7.464, 6.354], [3.448, 8.718, 5.31], [9.188, 4.302, 8.484], [2.34, 10.388, 11.526], [3.411, 1.947, 6.969], [5.676, 4.043, 13.551], [0.634, 7.739, 5.465], [1.879, 0.21, 14.333], [2.069, 1.305, 7.627], [3.033, 8.953, 11.176], [1.762, 7.173, 12.576], [8.535, 7.513, 11.434], [2.252, 7.513, 11.08], [7.85, 3.156, 10.257], [2.666, 6.396, 6.262], [0.243, 10.16, 8.852], [9.245, 8.493, 10.35], [3.369, 3.456, 10.306], [0.629, 1.241, 14.517], [9.349, 5.873, 6.282], [6.048, 9.795, 9.97], [2.922, 2.187, 16.206], [1.162, 7.776, 9.939], [8.902, 1.745, 8.35], [5.12, 1.55, 10.778], [9.834, 4.478, 6.995], [5.308, 5.204, 10.14], [7.588, 2.712, 11.763], [10.491, 2.732, 10.23], [1.863, 9.152, 7.15], [10.144, 7.732, 7.931], [6.03, 9.548, 5.44], [9.42, 3.087, 6.19], [0.948, 4.583, 7.144], [9.185, 1.55, 6.75], [3.348, 5.159, 8.327], [5.986, 6.642, 10.36], [7.209, 9.273, 7.776], [2.166, 7.961, 6.036], [7.414, 1.064, 11.728], [10.435, 8.594, 9.27], [8.838, 3.036, 12.74], [1.078, 0.036, 7.512], [4.611, 9.432, 7.619], [5.838, 8.989, 8.574], [5.655, 7.423, 8.962], [2.942, 6.229, 15.452], [0.94, 4.168, 13.042], [1.538, 4.285, 23.435], [10.354, 3.863, 15.796], [8.349, 0.735, 19.827], [3.977, 0.776, 23.485], [9.521, 9.878, 18.88], [5.134, 4.373, 19.819], [1.573, 2.539, 21.479], [0.452, 0.661, 19.866], [1.537, 0.785, 23.432], [6.79, 7.78, 23.436], [9.762, 2.494, 18.275], [5.415, 4.279, 21.962], [0.167, 4.282, 21.96], [8.083, 6.028, 23.06], [2.543, 4.133, 18.936], [8.166, 2.592, 19.52], [0.079, 4.261, 19.918], [3.422, 5.949, 19.61], [4.325, 4.97, 13.455], [3.98, 4.278, 23.486], [5.414, 0.778, 21.963], [9.228, 0.781, 23.488], [2.9, 1.358, 19.413], [1.575, 9.53, 21.478], [6.619, 2.415, 18.324], [9.231, 4.28, 23.485], [6.241, 3.491, 12.156], [6.166, 0.43, 15.722], [9.546, 2.533, 21.67], [5.452, 0.821, 19.935], [7.613, 9.182, 18.295], [8.081, 9.528, 23.061], [9.551, 9.533, 21.672], [4.298, 2.528, 21.672], [5.929, 9.41, 19.295], [4.185, 9.552, 18.421], [6.825, 6.031, 21.476], [9.549, 6.031, 21.666], [5.505, 7.523, 19.852], [6.372, 2.403, 16.228], [8.024, 4.995, 18.998], [1.203, 2.518, 19.243], [8.08, 2.53, 23.063], [4.3, 9.527, 21.67], [6.826, 9.525, 21.479], [6.79, 4.282, 23.432], [1.539, 7.779, 23.429], [9.996, 1.935, 16.249], [1.576, 6.027, 21.473], [9.715, 5.982, 19.3], [9.867, 7.917, 19.803], [4.3, 6.028, 21.67], [0.164, 0.784, 21.962], [1.022, 9.361, 18.066], [6.635, 7.135, 16.927], [4.211, 6.106, 17.873], [2.269, 5.488, 13.661], [4.57, 2.455, 19.132], [9.231, 7.778, 23.482], [2.577, 7.688, 19.704], [0.167, 7.779, 21.957], [5.418, 7.777, 21.963], [2.831, 6.027, 23.058], [2.83, 2.53, 23.061], [3.98, 7.777, 23.486], [6.24, 5.736, 18.26], [2.831, 9.527, 23.06], [6.823, 2.528, 21.48], [6.787, 0.779, 23.432], [2.432, 9.657, 19.372], [2.927, 0.456, 13.018], [1.621, 4.849, 16.661], [4.861, 0.652, 14.228], [5.998, 4.47, 16.782], [7.513, 9.076, 16.022], [0.114, 7.896, 13.559], [0.341, 2.226, 12.234], [9.339, 8.265, 15.164], [6.807, 4.988, 14.235], [0.596, 6.21, 14.745], [3.054, 0.746, 15.412], [4.257, 2.254, 17.142], [5.168, 6.223, 15.449], [0.256, 6.273, 17.697], [9.368, 4.876, 14.078], [1.576, 2.174, 17.174], [0.634, 8.049, 16.3], [5.373, 2.656, 14.411], [9.421, 0.015, 16.959]]}, "notes_on_the_results": {"known_limit": "Where our DFT code holds a lanthanide's 4f shell in the core, it uses pslibrary's PAW files with an added f projector. That projector was set by agreement with VASP, so a repeat in VASP isn't wholly independent. "}, "run_times": ["melt and quench of 2 cells with the learned potential PET-MAD, 64 runs (163 atoms): 2,876 to 5,284 s each on 4 vCPUs (AMD EPYC, Intel Xeon).", "r²SCAN relaxation in our DFT code, 128 runs (163 atoms): 132 to 1,214 s each on 16 vCPUs (AMD EPYC, Intel Xeon).", "HSE06 single point in our DFT code, 4 runs (163 atoms): 536 to 1,090 s each on 16 vCPUs (AMD EPYC, Intel Xeon)."]}